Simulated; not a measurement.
{"formula": "In4SnTe5", "space_group": "I4/mmm", "property": "orbital make-up of the electronic states", "method": {"name": "r²SCAN+rVV10, with Löwdin's projections of the states", "program": "our DFT code", "known_error": "In our tests on 61 crystals, our DFT code and VASP agreed within 0.05 eV on a centre and 1 point on a share nine times in ten, but another choice of orbitals often changes a share by 10 to 60% of itself, and typically moves a centre by 0.1 eV, or by 0.3 for an early metal's d and 0.7 for a metal's p."}, "notes": ["Our DFT code projects the states on free atoms' orbitals, made orthogonal by Löwdin's method, and our own script averages over energy, so counts and shares are approximate.", "A shell's centre is the mean energy of the middle 80% of its filled states, over all its element's atoms, and its marks are the means around their 10% and 90% points. Its count includes its share of the bonds, so a formally empty shell has one too.", "Energies are from the Fermi level, and states are counted down to −17 eV. A shell may have gaps between its marks, so its centre is a mean and needn't be a level. Weight in a distant band can pull a mark far out, and the centre too.", "Densities of states are of both spins, and are converged to about 5%, except beside narrow peaks and in dips. Those at the Fermi level are averaged over about 0.1 eV, so beside a steep edge they take in its tail.", "The rest of the states lies in shells that aren't named, such as most elements' outer s, or in no orbital, as between the atoms.", "These states are calculated without spin–orbit coupling, which would split In 5p, Sn 5p and Te 5p."], "structure": {"cell": {"a": 4.402, "c": 31.04}, "sites": [["In", "4e", 0, 0, 0.2004], ["In", "4e", 0, 0, 0.3991], ["Sn", "2a", 0, 0, 0], ["Te", "2b", 0, 0, 0.5], ["Te", "4e", 0, 0, 0.101], ["Te", "4e", 0, 0, 0.2997]], "relaxed_in": "r²SCAN+rVV10", "starting_structure": "a calculated one from the Alexandria database"}, "values": {"filled_shells": {"In 5s": {"electrons_per_atom": 1.5, "centre_eV": -4.77, "lower_mark_eV": -8.3, "upper_mark_eV": -0.6}, "In 5p": {"electrons_per_atom": 1.6, "centre_eV": null, "lower_mark_eV": null, "upper_mark_eV": -1.3}, "Sn 5s": {"electrons_per_atom": 1.8, "centre_eV": -6.47, "lower_mark_eV": -9.7, "upper_mark_eV": -1.2}, "Sn 5p": {"electrons_per_atom": 2.0, "centre_eV": null, "lower_mark_eV": null, "upper_mark_eV": -1.2}, "Te 5s": {"electrons_per_atom": 1.7, "centre_eV": -11.66, "lower_mark_eV": -12.5, "upper_mark_eV": -7.8}, "Te 5p": {"electrons_per_atom": 4.2, "centre_eV": -3.28, "lower_mark_eV": -6.2, "upper_mark_eV": -1.4}}, "states_at_the_fermi_level_per_eV_per_atom": 0.5, "mean_states_per_eV_per_atom_in_ranges_from_the_fermi_level": {"−1.5 to 0 eV": 0.3, "−0.3 to 0 eV": 0.39, "0 to 0.3 eV": 0.52, "0 to 1.5 eV": 0.32}, "shares_at_the_fermi_level_percent": {"Te 5p": 41, "In 5s": 32, "In 5p": 15, "Sn 5p": 5, "Te 5s": 2, "Sn 5s": 1, "the rest": 3}, "states_at_the_fermi_level_per_eV_per_atom_of_its_element": {"In 5s": 0.4, "In 5p": 0.18, "Sn 5s": 0.071, "Sn 5p": 0.27, "Te 5s": 0.023, "Te 5p": 0.41}}, "ground_state": {"method": "r²SCAN+rVV10", "program": "our DFT code", "energy_above_hull_meV_per_atom": 47, "magnetic_order": "none"}, "notes_on_the_results": {"notes": ["Part of In 5p lies far down, among the s bands, which pull its lower mark down to −12.0 eV, and can pull its centre too, which comes out at −4.92 eV, so neither is given as a value.", "Part of Sn 5p lies far down, among the s bands, which pull its lower mark down to −10.9 eV, and can pull its centre too, which comes out at −4.09 eV, so neither is given as a value.", "Within 1.5 eV of the Fermi level the density of states, per eV and atom and averaged over about 0.1 eV, is highest (0.55) at +0.10 eV. It stays above half of that from −1.03 to +0.78 eV. Within 1.5 eV of the Fermi level it is lowest (0.19) at +1.10 eV."]}, "run_times": {"this_property": ["Our DFT code, r²SCAN+rVV10 single point with density of states (10 atoms, 8×8×8 k-mesh, 15×15×15 k-mesh for the density of states): 55 s on 16 vCPUs (AMD EPYC)."]}}